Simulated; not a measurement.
{"formula": "Mn2Fe3Ga3", "space_group": "Pmmm", "property": "surface energy and work function", "of": {"face": "(0 0 1)", "terminations": ["Mn, with Ga at 0.10 Å beneath it as cut", "FeGa, with Mn at 1.92 Å beneath it as cut"]}, "method": {"name": "r²SCAN on a slab", "program": "dft", "known_error": "In our r²SCAN tests on four faces of Fe and Ni, work functions were 0.25 to 1.0 eV too low, and Fe's mean surface energy matched measurement; other magnets' are untested."}, "notes": ["The slab was started in the crystal's magnetic order, and no other was tried at the face.", "The surface stress is rough: in our test on one face of a metal, it went from 0.8 to 1.9 N/m with the mesh and the thickness.", "The moments are sizes, for each element's outermost atoms, however deep those lie. Each is within a sphere whose radius is about 0.4 of its atom's shortest bond, so a change in that bond at the face changes the value by that alone.", "The cut breaks 14.9 Fe–Ga (2.74 Å), 14.9 Ga–Ga (2.72 Å), 14.9 Mn–Fe (2.64 Å) and 14.9 Mn–Ga (2.67 Å) bonds per nm², for the two new faces together.", "The slab's two sides differ, so its energy and stress are their means, and any pair of numbers is in the order of the terminations.", "The slab is bare and stoichiometric. A learned potential (PET-OMat) chose its cut and starting positions, from which r²SCAN relaxed it, with its middle held. A reconstruction may have been missed, and no other thickness was tried.", "The remaining notes are on the crystal's structure and ground state.", "r²SCAN puts the magnetic metals Cr, Fe and Co too low in energy beside many of their compounds, so one that has been made can seem unstable, most of all where that element is among its competing phases.", "r²SCAN can give a metal moments that are too large, or that the real one lacks, and can choose the wrong order."], "values": {"mean_surface_energy_J_per_m2": 1.32, "work_function_eV": [4.57, 4.53], "mean_tensile_surface_stress_averaged_over_directions_N_per_m": 3.3, "outer_atoms_move_out_from_slab_middle_A": [{"Mn": 0.09}, {"Fe": -0.06, "Ga": 0.2}], "moment_within_spheres_of_topmost_atoms_μB": [{"Mn": 3.76, "Fe": 2.7}, {"Mn": 3.23, "Fe": 2.69}], "their_moment_within_spheres_in_the_crystal_μB": [{"Mn": 3.15, "Fe": 2.67}, {"Mn": 3.15, "Fe": 2.54}]}, "structure": {"cell": {"a": 3.697, "b": 3.632, "c": 7.712}, "sites": [["Mn", "2q", 0, 0, 0.2509], ["Fe", "1b", 0.5, 0, 0], ["Fe", "1e", 0, 0.5, 0], ["Fe", "1g", 0, 0.5, 0.5], ["Ga", "1d", 0.5, 0, 0.5], ["Ga", "2t", 0.5, 0.5, 0.2375]], "relaxed_in": "r²SCAN", "starting_structure": "a calculated one from the Alexandria database", "slab": {"atoms": 16, "thickness_A": 15.4, "surface_cell": {"a": 3.7, "b": 3.63, "gamma": 90.0}}}, "ground_state": {"method": "r²SCAN", "program": "dft", "energy_above_hull_meV_per_atom": 47, "magnetic_order": "ferromagnetic"}, "run_times": {"this_property": ["The learned potential PET-OMat, first guess at the structure, which DFT may not use (8 atoms): 7 s on 4 vCPUs (AMD EPYC).", "The learned potential PET-OMat, screening and relaxations of candidate slabs, 3 runs (at most 96 atoms): from 19 s (1 face) to 2.7 min (12 faces) on 16 vCPUs, summing to 3.5 min.", "r²SCAN relaxation in a fixed cell, 3 runs (spin-polarised, cell with vacuum): from 44 s (16 atoms, 100 k-points, 4 steps) to 70 s (24 atoms, 50 k-points, 5 steps) on 16 vCPUs (AMD EPYC), summing to 2.9 min.", "r²SCAN single point, 6 runs (spin-polarised): from 16 s (8 atoms, 2,160 k-points) to 94 s (24 atoms, 120 k-points, cell with vacuum) on 16 vCPUs (AMD EPYC), summing to 4.8 min.", "Together these used 3.0 vCPU-hours.", "These runs were for 3 cuts of its faces together."]}}